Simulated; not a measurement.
{"material": "amorphous SiO₂/largely crystalline HfO₂ with an oxide layer of 75% Al and 25% Pb", "family": "dipole layers between amorphous silica and largely crystalline hafnia", "design": {"dopant": "Pb", "codopant": "Al", "share": 75}, "added_cations_1e14_per_cm2": {"Al": 5.44, "Pb": 1.81}, "method": "Learned potentials made this structure. NEP89 quenched the two films, and PET-MAD relaxed them, and then, with every mass set to 25 u, melted the middle of the stack at 5000 K, held it at 3200 K for 4.5 ps, cooled it to 1400 K in 9 ps and then to 100 K, and relaxed it. r²SCAN at 500 eV (PAW, Γ point, dipole correction) then relaxed it for up to 12 steps, towards 0.12 eV/Å. Atoms tagged 0 stayed where the potentials put them, and those tagged 2 moved as one body. The undoped stacks' and crystalline oxides' values were calculated beforehand in the DFT code, with the same PAW files. A threshold shift is the vacuum step of a blank, which is the same stack with a layer of HfO₂, less this stack's.", "check_against_measurements": "This method missed its check: for six elements, differences between mean shifts were 0.32 V off, where 0.25 was allowed and predicting no change gives 0.44. That supports a large change's direction, and not its size. The other quantities are unchecked. Measured with Al alone, in other stacks: +40 mV for each 10¹⁴/cm² (Suarez-Segovia et al., IEEE Electron Device Letters), and +0.12 V for 0.56 nm of its oxide (Zheng et al., IEEE Transactions on Electron Devices, 2022). No measured shift was compared for Pb.", "limits": "There is no silicon channel, gate metal or fixed charge, and the layer was put at the interface by hand. The potentials have no explicit long-range electrostatics. PET-MAD's energies favour large dipoles more than r²SCAN's do, so it probably exaggerates differences between layers. The slab's free faces can set its gap. The melt's height is fixed by an assumed volume for each oxide, which the added thickness mostly repeats.", "note": "This is one small glass. Its step scatters from glass to glass by 0.6 to 1.2 V, depending on the layer, so only the mean of many is a prediction. A state's shares are as the DFT code divides it among the atoms, and another division would give other shares.", "zero_of_the_shifts": "The blank only adds HfO₂ to HfO₂, which should shift nothing, yet its vacuum step lies 0.26 ± 0.05 V from that of the stack with no layer, for an unknown cause. So the zero of these shifts is unsure by about that much, and those from the blank were mostly more negative than the measured ones. This layer's mean shift is negative from the blank and positive from the stack with no layer, so the calculation doesn't show which way it moves a threshold.", "threshold_shift_of_all_cells_V": {"mean": -0.208, "standard_error": 0.081, "cells": 128, "mean_from_the_stack_with_no_layer": 0.057}, "r2SCAN": {"vacuum_step_hafnia_less_silica_eV": -1.562, "slab_gap_eV": 3.552, "highest_filled_state_shares": {"Si": 0.02, "O": 0.92, "Hf": 0.0, "Al": 0.01, "Pb": 0.05}, "lowest_empty_state_shares": {"Si": 0.01, "O": 0.41, "Hf": 0.14, "Al": 0.01, "Pb": 0.44}, "threshold_shift_V": -0.58, "largest_force_left_eV_per_angstrom": 0.273, "dopants": {"Al": {"effective_coordination_number": 4.14, "oxygen_bond_angstrom": 1.788, "share_of_its_oxygens_on_Si": 0.41, "share_of_its_oxygens_on_Hf": 0.59}, "Pb": {"effective_coordination_number": 2.9, "oxygen_bond_angstrom": 2.322, "share_of_its_oxygens_on_Si": 0.5, "share_of_its_oxygens_on_Hf": 0.5}}, "Si_O_Si_bridges": 42, "oxygens_on_one_Si": 12, "O_O_bonds": 0}, "structure_from_the_learned_potentials": {"cell_angstrom": [10.5, 10.5, 29.0], "elements": "Si Si O O O Si O Si Si O O Si O O Si O O O O O O Si O O Si Si Si Si O O O Si O O O O Si O Si O O O O O Si O O O Si O O Si O Si O O Si O O O Si O Si O O O O O Si O Si O Hf O Hf O O O O O O O O O Hf Hf Hf Hf O O O O O O O Hf Hf Hf O O O O O Hf Hf O O O O Hf O Hf O O O Hf O Hf Hf O Hf O O Hf O O O O Hf Hf Hf O Hf O O O O O Hf O Hf O O O O Al O O O O Pb O O O Al O Al Al O Al Al O Pb", "tags": "1101001110111000010010110100001001100010000000110111110001011111001110111111111111212121212221121122212222212222121221221212122121211121211112221111111111111111111", "positions_angstrom": [[0.102, 6.273, 14.057], [5.664, 7.467, 9.593], [6.332, 1.3, 5.334], [4.768, 4.852, 14.975], [5.314, 8.679, 8.542], [4.929, 1.329, 6.188], [2.724, 1.963, 10.303], [7.773, 3.81, 10.732], [0.882, 0.429, 12.402], [9.841, 3.925, 7.061], [5.451, 3.512, 12.991], [7.789, 8.946, 10.708], [1.373, 3.739, 11.628], [1.359, 10.039, 5.581], [8.41, 9.022, 7.528], [3.289, 8.158, 5.761], [5.456, 6.79, 6.557], [6.989, 5.135, 11.161], [3.045, 9.826, 7.774], [9.927, 9.384, 7.099], [4.474, 6.564, 10.147], [8.284, 3.799, 7.523], [0.358, 1.462, 11.288], [6.775, 2.478, 11.001], [10.483, 0.13, 6.226], [7.304, 1.957, 15.0], [7.74, 1.018, 6.108], [6.879, 6.454, 7.252], [4.402, 2.863, 6.268], [0.426, 1.409, 7.096], [1.106, 0.914, 13.927], [3.821, 6.833, 6.54], [3.861, 0.31, 5.498], [3.074, 2.983, 14.106], [5.277, 9.036, 14.006], [8.003, 7.577, 6.923], [0.567, 2.962, 7.487], [3.082, 6.84, 8.018], [1.215, 2.588, 10.523], [7.867, 2.301, 7.095], [8.279, 9.181, 9.12], [9.19, 0.723, 5.355], [6.716, 6.516, 8.871], [3.444, 5.372, 5.914], [4.472, 10.071, 8.547], [1.948, 3.514, 6.913], [4.615, 1.229, 12.094], [4.232, 10.315, 10.087], [2.856, 9.693, 6.143], [0.677, 6.076, 15.548], [9.018, 3.562, 11.723], [3.396, 5.804, 9.219], [6.412, 8.069, 10.859], [5.919, 2.146, 12.311], [8.104, 3.951, 9.115], [0.556, 2.949, 9.105], [3.469, 4.04, 6.863], [10.188, 9.895, 12.447], [7.447, 10.14, 6.89], [10.314, 7.903, 14.019], [4.116, 4.098, 13.717], [2.332, 10.38, 11.897], [2.047, 5.179, 11.843], [1.119, 6.081, 12.792], [3.98, 4.497, 8.368], [5.157, 0.792, 7.721], [2.184, 5.634, 10.267], [8.764, 8.001, 11.686], [3.444, 0.752, 11.107], [7.414, 4.981, 6.827], [9.325, 8.716, 13.054], [10.107, 5.819, 18.407], [7.608, 4.443, 19.401], [0.597, 3.2, 18.152], [5.058, 8.458, 15.913], [6.72, 4.136, 17.642], [8.089, 9.146, 14.074], [7.874, 3.314, 14.41], [7.522, 6.289, 19.101], [6.348, 9.837, 16.416], [9.371, 3.49, 19.985], [5.817, 0.848, 19.616], [2.405, 9.617, 23.657], [5.917, 8.892, 20.12], [2.403, 2.933, 22.132], [2.486, 2.249, 18.066], [5.902, 8.182, 22.137], [7.493, 10.365, 19.894], [4.153, 6.778, 21.651], [7.847, 1.688, 18.459], [9.404, 9.613, 23.662], [7.652, 9.3, 21.845], [2.402, 1.557, 23.604], [9.617, 8.149, 19.959], [1.331, 7.968, 17.822], [4.155, 0.268, 23.229], [8.271, 9.572, 16.339], [9.851, 1.551, 18.449], [2.403, 6.807, 23.607], [0.653, 9.3, 21.842], [0.656, 6.779, 21.651], [6.63, 1.225, 13.574], [0.653, 4.05, 21.839], [5.903, 2.934, 22.132], [7.654, 0.266, 23.23], [2.401, 4.365, 23.658], [7.652, 6.78, 21.651], [4.106, 3.657, 17.935], [4.152, 1.529, 21.648], [7.654, 5.517, 23.23], [0.656, 1.528, 21.646], [9.403, 2.933, 22.131], [9.569, 0.269, 19.918], [5.904, 4.362, 23.661], [4.033, 1.004, 18.085], [4.153, 5.517, 23.233], [7.654, 1.529, 21.647], [5.801, 2.206, 17.989], [0.654, 5.516, 23.23], [9.404, 6.804, 23.605], [0.674, 9.334, 19.352], [4.154, 4.051, 21.844], [2.433, 3.356, 19.994], [9.403, 8.183, 22.136], [2.308, 5.824, 19.144], [4.156, 9.303, 21.84], [9.403, 1.553, 23.6], [10.107, 10.375, 17.264], [2.404, 8.183, 22.135], [4.295, 9.9, 19.519], [0.654, 0.268, 23.228], [4.045, 8.831, 17.876], [4.018, 4.749, 19.72], [2.498, 8.796, 20.043], [5.903, 9.611, 23.666], [7.85, 9.195, 18.351], [9.404, 4.363, 23.659], [1.438, 0.697, 18.873], [5.283, 5.486, 16.751], [1.831, 1.817, 16.242], [0.657, 4.637, 19.563], [5.904, 1.551, 23.599], [7.654, 4.051, 21.842], [5.9, 6.802, 23.607], [3.687, 6.852, 16.428], [6.609, 9.908, 13.276], [9.155, 5.617, 13.681], [0.216, 3.524, 14.255], [5.839, 3.601, 20.012], [8.433, 0.943, 15.548], [6.844, 6.139, 12.999], [9.2, 7.739, 16.905], [7.346, 10.165, 11.659], [3.488, 5.103, 12.582], [0.182, 6.798, 17.027], [6.348, 7.014, 16.132], [8.583, 7.545, 18.616], [9.251, 3.833, 13.444], [4.704, 6.227, 18.646], [1.507, 2.516, 14.618], [3.094, 7.247, 18.093], [6.086, 2.066, 16.056], [1.493, 10.111, 15.873]]}, "structure_after_r2SCAN": {"cell_angstrom": [10.5, 10.5, 29.0], "elements": "Si Si O O O Si O Si Si O O Si O O Si O O O O O O Si O O Si Si Si Si O O O Si O O O O Si O Si O O O O O Si O O O Si O O Si O Si O O Si O O O Si O Si O O O O O Si O Si O Hf O Hf O O O O O O O O O Hf Hf Hf Hf O O O O O O O Hf Hf Hf O O O O O Hf Hf O O O O Hf O Hf O O O Hf O Hf Hf O Hf O O Hf O O O O Hf Hf Hf O Hf O O O O O Hf O Hf O O O O Al O O O O Pb O O O Al O Al Al O Al Al O Pb", "tags": "1101001110111000010010110100001001100010000000110111110001011111001110111111111111212121212221121122212222212222121221221212122121211121211112221111111111111111111", "positions_angstrom": [[0.184, 6.404, 14.016], [5.683, 7.484, 9.598], [6.332, 1.3, 5.334], [4.718, 5.138, 14.848], [5.314, 8.679, 8.542], [4.929, 1.329, 6.188], [2.827, 2.076, 10.305], [7.856, 3.947, 10.719], [0.975, 0.548, 12.345], [9.841, 3.925, 7.061], [5.48, 3.635, 13.011], [7.801, 9.014, 10.683], [1.412, 3.785, 11.624], [1.359, 10.039, 5.581], [8.41, 9.022, 7.528], [3.289, 8.158, 5.761], [5.456, 6.79, 6.557], [7.09, 5.265, 11.187], [3.045, 9.826, 7.774], [9.927, 9.384, 7.099], [4.493, 6.57, 10.143], [8.284, 3.799, 7.523], [0.428, 1.496, 11.186], [6.884, 2.633, 11.018], [10.483, 0.13, 6.226], [7.421, 2.319, 14.956], [7.74, 1.018, 6.108], [6.879, 6.454, 7.252], [4.402, 2.863, 6.268], [0.426, 1.409, 7.096], [0.912, 1.178, 13.836], [3.821, 6.833, 6.54], [3.861, 0.31, 5.498], [3.097, 3.108, 14.12], [5.416, 9.231, 13.647], [8.003, 7.577, 6.923], [0.567, 2.962, 7.487], [3.082, 6.84, 8.018], [1.289, 2.651, 10.489], [7.867, 2.301, 7.095], [8.279, 9.181, 9.12], [9.19, 0.723, 5.355], [6.716, 6.516, 8.871], [3.444, 5.372, 5.914], [4.472, 10.071, 8.547], [1.948, 3.514, 6.913], [4.808, 1.331, 12.049], [4.224, 10.354, 10.085], [2.856, 9.693, 6.143], [0.732, 6.276, 15.529], [9.163, 3.731, 11.63], [3.416, 5.815, 9.207], [6.43, 8.133, 10.849], [6.037, 2.32, 12.318], [8.104, 3.951, 9.115], [0.556, 2.949, 9.105], [3.469, 4.04, 6.863], [10.51, 9.805, 12.201], [7.447, 10.14, 6.89], [10.431, 8.052, 13.993], [4.124, 4.236, 13.666], [2.517, 10.622, 12.065], [2.051, 5.254, 11.784], [1.167, 6.217, 12.715], [3.98, 4.497, 8.368], [5.157, 0.792, 7.721], [2.167, 5.669, 10.207], [8.768, 8.096, 11.693], [3.581, 0.885, 11.117], [7.414, 4.981, 6.827], [9.509, 8.835, 12.95], [10.056, 6.468, 18.286], [7.66, 5.083, 19.108], [0.54, 3.76, 17.883], [5.141, 8.892, 15.576], [6.766, 4.729, 17.339], [8.364, 9.543, 13.923], [7.954, 3.64, 14.273], [7.452, 6.918, 18.828], [6.542, 10.274, 15.827], [9.392, 4.27, 19.795], [5.884, 1.446, 19.322], [2.455, 10.325, 23.354], [5.976, 9.514, 19.798], [2.453, 3.641, 21.829], [2.482, 2.826, 17.831], [5.952, 8.89, 21.834], [7.616, 11.037, 19.555], [4.203, 7.486, 21.348], [7.913, 2.383, 18.202], [9.454, 10.321, 23.359], [7.703, 10.008, 21.542], [2.452, 2.265, 23.301], [9.606, 8.864, 19.678], [1.407, 8.494, 17.475], [4.205, 0.975, 22.926], [8.436, 9.949, 16.075], [9.872, 2.031, 17.651], [2.454, 7.515, 23.304], [0.703, 10.008, 21.539], [0.706, 7.487, 21.348], [6.863, 1.453, 13.551], [0.703, 4.758, 21.536], [5.953, 3.642, 21.829], [7.704, 0.974, 22.927], [2.451, 5.073, 23.355], [7.702, 7.488, 21.348], [4.128, 4.272, 17.669], [4.202, 2.237, 21.345], [7.704, 6.225, 22.928], [0.706, 2.236, 21.343], [9.454, 3.64, 21.828], [9.655, 0.976, 19.352], [5.955, 5.069, 23.358], [4.069, 1.632, 17.803], [4.203, 6.225, 22.93], [7.705, 2.236, 21.344], [5.839, 2.838, 17.792], [0.704, 6.224, 22.926], [9.454, 7.512, 23.302], [0.702, 9.98, 19.009], [4.204, 4.759, 21.541], [2.458, 3.962, 19.695], [9.454, 8.89, 21.833], [2.321, 6.394, 18.814], [4.207, 10.011, 21.537], [9.454, 2.26, 23.297], [10.374, 10.592, 16.997], [2.455, 8.891, 21.832], [4.359, 10.481, 19.187], [0.704, 0.975, 22.925], [4.099, 9.431, 17.508], [4.028, 5.384, 19.432], [2.561, 9.395, 19.702], [5.953, 10.319, 23.363], [7.878, 9.778, 18.023], [9.454, 5.071, 23.356], [1.544, 1.275, 18.62], [5.269, 5.978, 16.517], [1.518, 2.189, 16.155], [0.652, 5.18, 19.306], [5.955, 2.259, 23.296], [7.704, 4.759, 21.539], [5.951, 7.51, 23.304], [3.724, 7.389, 16.112], [6.798, 10.164, 13.17], [9.192, 5.892, 13.582], [0.293, 3.966, 14.151], [5.876, 4.232, 19.708], [8.669, 1.545, 15.743], [6.877, 6.387, 12.955], [9.214, 8.156, 16.665], [7.435, 10.319, 11.528], [3.505, 5.166, 12.48], [0.226, 7.268, 16.842], [6.391, 7.434, 15.824], [8.617, 8.092, 18.396], [9.316, 4.134, 13.308], [4.713, 6.859, 18.365], [1.437, 2.776, 14.472], [3.143, 7.821, 17.789], [6.135, 2.474, 15.891], [1.818, 10.402, 15.737]]}, "run_times": ["melt and quench of 2 cells with the learned potential PET-MAD, 64 runs (163 atoms): 2,264 to 5,360 s each on 4 vCPUs (AMD EPYC, Intel Xeon).", "r²SCAN relaxation, 128 runs (163 atoms): 98 to 851 s each on 16 vCPUs (AMD EPYC, Intel Xeon).", "HSE06 single point, 4 runs (163 atoms): 408 to 839 s each on 16 vCPUs (AMD EPYC, Intel Xeon)."]}